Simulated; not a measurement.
{"formula": "KAgTeI6", "space_group": "P312", "property": "orbital make-up of the electronic states", "method": {"name": "r²SCAN+rVV10, with Löwdin's projections of the states", "program": "our DFT code", "known_error": "In our tests on 61 crystals, our DFT code and VASP agreed within 0.05 eV on a centre and 1 point on a share nine times in ten, but another choice of orbitals often changes a share by 10 to 60% of itself, and typically moves a centre by 0.1 eV, or by 0.3 for an early metal's d and 0.7 for a metal's p."}, "notes": ["Our DFT code projects the states on free atoms' orbitals, made orthogonal by Löwdin's method, and our own script averages over energy, so counts and shares are approximate.", "A shell's centre is the mean energy of the middle 80% of its filled states, over all its element's atoms, and its marks are the means around their 10% and 90% points. Its count includes its share of the bonds, so a formally empty shell has one too.", "Energies are from the valence-band top, and states are counted down to −12 eV, or −17 for K 3p, Te 5s, Te 5p and I 5p. A shell may have gaps between its marks, so its centre is a mean and needn't be a level. Weight in a distant band can pull a mark far out, and the centre too.", "The shares of the highest filled and the lowest empty state are means over any states that are degenerate with them. Those within 0.3 eV can differ, since a flatter band nearby can outweigh that state.", "The rest of the states lies in shells that aren't named, such as most elements' outer s, or in no orbital, as between the atoms. Most metals' empty p shells aren't projected on, so their neighbours' counts and shares take in part of that weight.", "These states are calculated without spin–orbit coupling, which would split I 5p and Te 5p.", "The remaining notes are on the crystal's structure and ground state.", "r²SCAN+rVV10 puts Cu's and Ag's filled d levels too high, so such a compound's gap is typically 1 to 2 eV too narrow, and can close.", "With spin–orbit coupling a gap in r²SCAN+rVV10 is usually too narrow, so it needn't be nearer the real one than the gap without."], "values": {"filled_shells": {"K 3p": {"electrons_per_atom": 6.0, "centre_eV": -13.32, "lower_mark_eV": -13.4, "upper_mark_eV": -13.2}, "Ag 4d": {"electrons_per_atom": 9.9, "centre_eV": -2.56, "lower_mark_eV": -3.2, "upper_mark_eV": -0.7}, "Te 5s": {"electrons_per_atom": 2.0, "centre_eV": -11.82, "lower_mark_eV": -13.8, "upper_mark_eV": -4.4}, "Te 5p": {"electrons_per_atom": 3.2, "centre_eV": null, "lower_mark_eV": null, "upper_mark_eV": -3.7}, "I 5p": {"electrons_per_atom": 5.3, "centre_eV": -1.72, "lower_mark_eV": -3.9, "upper_mark_eV": -0.5}}, "shares_within_0.3_eV_of_the_valence_band_top_percent": {"I 5p": 74, "Ag 4d": 24, "the rest": 2}, "shares_within_0.3_eV_of_the_conduction_band_bottom_percent": {"I 5p": 48, "Te 5p": 44, "the rest": 8}, "shares_of_the_highest_filled_state_percent": {"I 5p": 75, "Ag 4d": 24, "the rest": 1}, "shares_of_the_lowest_empty_state_percent": {"I 5p": 47, "Te 5p": 45, "the rest": 8}}, "structure": {"cell": {"a": 7.691, "c": 7.37}, "sites": [["K", "1a", 0, 0, 0], ["Ag", "1d", "1/3", "2/3", 0.5], ["Te", "1f", "2/3", "1/3", 0.5], ["I", "6l", 0.3697, 0.0049, 0.7333]], "relaxed_in": "r²SCAN+rVV10", "starting_structure": "a calculated one from the Alexandria database"}, "ground_state": {"method": "r²SCAN+rVV10", "program": "our DFT code", "energy_above_hull_meV_per_atom": 58, "magnetic_order": "none"}, "notes_on_the_results": {"notes": ["Part of Te 5p lies far down, among the s bands, which pull its lower mark down to −9.4 eV, and can pull its centre too, which comes out at −4.70 eV, so neither is given as a value.", "The highest energy at which K 3p holds most of the states is −13.25 eV, and the next band begins 0.90 eV above that."]}, "run_times": {"this_property": ["Our DFT code, r²SCAN+rVV10 single point with density of states (9 atoms, 4×4×4 k-mesh, 648-point k-mesh for the density of states): 68 s on 16 vCPUs (Intel Xeon)."]}}